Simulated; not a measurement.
{"formula": "BaSr2SnCl8", "space_group": "Pmmm", "property": "refractive index and optical absorption", "method": {"name": "r²SCAN+rVV10 by independent particles, moved to HSE06's gap, without excitons, local fields, phonons or spin–orbit coupling", "program": "dft", "known_error": "In our tests on 54 crystals with direct gaps over 1.2 eV, it missed the refractive index measured below the gap by 3% on average, while Abbe numbers were about a quarter too high, and absorption near the edge was often only half the measured."}, "notes": ["The onsets rest on HSE06's gap, which is too narrow in such halides, and leave out excitons, which lower a real edge and so take back part of that error. In our tests on five, that gap lay from 1.5 eV under the measured edge of absorption to 0.3 above it.", "Coordinates of k are in the reciprocal axes of the conventional cell.", "The remaining notes are on the crystal's structure and ground state.", "The gap of a halide in r²SCAN+rVV10 is typically 25 to 35% too narrow, by our tests."], "caution": "Some of these results are doubtful; see the notes after them.", "structure": {"cell": {"a": 4.986, "b": 7.024, "c": 9.854}, "sites": [["Ba", "1a", 0, 0, 0], ["Sr", "2t", 0.5, 0.5, 0.2565], ["Sn", "1c", 0, 0, 0.5], ["Cl", "2o", 0.5, 0.2621, 0], ["Cl", "2p", 0.5, 0.2441, 0.5], ["Cl", "4u", 0, 0.255, 0.2604]], "relaxed_in": "r²SCAN+rVV10", "starting_structure": "a calculated one from the Alexandria database"}, "values": {"refractive_index_at_long_wavelengths": 1.84, "electronic_permittivity": 3.4, "refractive_index_at_589_nm": 1.89, "refractive_index_at_589_nm_by_polarisation": {"along a": 1.88, "along b": 1.89, "along c": 1.89}, "birefringence_at_long_wavelengths": 0.009, "birefringence_at_589_nm": 0.01, "abbe_number": 27, "onset_of_direct_absorption_at_1_per_μm_eV": 4.76, "onset_above_band_gap_eV": 0.11, "onset_of_direct_absorption_at_10_per_μm_eV": 5.25, "direct_absorption_at_589_nm_per_μm": 0, "efficiency_of_an_ideal_solar_cell_0.5_μm_thick_by_direct_absorption_percent": 0.0}, "ground_state": {"method": "r²SCAN+rVV10", "program": "dft", "energy_above_hull_meV_per_atom": 35, "magnetic_order": "none"}, "notes_on_the_results": {"notes": ["Every transition is moved up by 0.63 eV, which makes the least direct gap 4.75 eV, as in HSE06. The band gap in HSE06 is 4.65 eV, and without phonons nothing is absorbed between the two.", "The transition across r²SCAN+rVV10's least direct gap, at the zone-boundary point k = (0, 0.5, 0.5), is allowed: its Kane energy 2|p|²/m is 1.51 eV, as a mean over polarisations (0.00 along a, 4.5 along b and 0.00 along c).", "Some polarisation reaches 1 per μm at 4.75 eV, and at 5.25 eV all of them do, a spread of 0.50 eV. By axis, it is first reached at 5.25 eV along a, 4.75 eV along b and 5.18 eV along c.", "Up to 12 eV, the mean ε₂, smoothed by 0.1 eV, has peaks of 6.4 at 5.4 eV, 3.3 at 6.2 eV, 3.1 at 7.7 eV and 4.7 at 9.2 eV.", "Spin–orbit coupling, which is left out, narrows the least direct gap by 0.09 eV, and may move the onsets by as much.", "The remaining notes are on the crystal's structure and ground state.", "The crystal's relaxation began in space group P2/m with 12 atoms in the primitive cell, and ended within 0.03 Å of the higher symmetry of space group Pmmm."]}, "run_times": {"this_property": ["HSE06 single point with band energies (12 atoms, 16 k-points, bands at 5 k-points): 22 s on 16 vCPUs (Intel Xeon).", "r²SCAN+rVV10 single point with independent-particle optics, 2 runs (12 atoms, 48 k-points): 48 s (1 k-point for the optics, 45 empty bands) and 16 min (77 empty bands, k·p interpolation between the k-points) on 4 vCPUs (Intel Xeon).", "Together these used 72 vCPU-minutes."]}}